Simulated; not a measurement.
{"formula": "BaTa4O6", "space_group": "P4/mmm", "property": "band gap", "method": {"name": "HSE06, without phonons or spin–orbit coupling, but for the values that name the coupling", "program": "dft", "known_error": "In our tests HSE06 closed several narrow gaps, of up to 0.3 eV, and an optical one of 0.75 eV. A zero can also be false where the real crystal has a lower symmetry."}, "notes": ["The calculation keeps the crystal's symmetry, so it could miss a gap that needs orbitals or charges to order, or atoms to pair."], "structure": {"cell": {"a": 4.182, "c": 8.185}, "sites": [["Ba", "1a", 0, 0, 0], ["Ta", "2e", 0, 0.5, 0.5], ["Ta", "2h", 0.5, 0.5, 0.2553], ["O", "1b", 0, 0, 0.5], ["O", "1c", 0.5, 0.5, 0], ["O", "4i", 0, 0.5, 0.2411]], "relaxed_in": "r²SCAN", "starting_structure": "a calculated one from the Alexandria database"}, "values": {"band_gap_eV": 0.0, "band_gap_with_spin_orbit_eV": 0.0}, "ground_state": {"method": "r²SCAN", "program": "dft", "energy_above_hull_meV_per_atom": 18, "band_gap_eV": 0.0, "band_gap_with_spin_orbit_eV": 0.0, "magnetic_order": "none"}, "notes_on_the_results": {"notes": ["When HSE06 is made self-consistent with spin–orbit coupling, there is still no gap."]}, "run_times": {"this_property": ["HSE06 single point with band energies (11 atoms, 128 k-points, bands at 2 k-points): 45 s on 16 vCPUs (AMD EPYC).", "HSE06 single point (11 atoms, 128 k-points): 37 s on 16 vCPUs (AMD EPYC).", "r²SCAN+SOC single point with band energies (11 atoms, 192 k-points, with a search for the band edges over many further k-points): 12 s on 16 vCPUs (AMD EPYC).", "HSE06+SOC single point (11 atoms, 128 k-points): 4.0 min on 16 vCPUs (AMD EPYC).", "Together these used 88 vCPU-minutes."]}}